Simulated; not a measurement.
{"formula": "SrAu3Ge", "space_group": "P4/nmm", "property": "a calculation that gave no result", "of": {"calculation": "a search for hops corrected by DFT", "settings": {"ion": "Au", "by": "interstitial", "directions": 3}}, "method": {"name": "a search for hops corrected by DFT, for the crystal as relaxed in r²SCAN", "program": "UPET 0.3.1, and the DFT code"}, "structure": {"origin_choice": 2, "cell": {"a": 6.306, "c": 5.568}, "sites": [["Sr", "2a", 0.75, 0.25, 0], ["Au", "2c", 0.25, 0.25, 0.1756], ["Au", "4e", 0, 0, 0.5], ["Ge", "2c", 0.25, 0.25, 0.7309]], "relaxed_in": "r²SCAN", "starting_structure": "a measured one from the Crystallography Open Database"}, "ground_state": {"method": "r²SCAN", "program": "dft", "energy_above_hull_meV_per_atom": 0, "magnetic_order": "none"}, "notes_on_the_results": {"notes": ["No barrier is given for interstitial Au in all three directions, since DFT didn't settle the saddle in 10 steps from the learned potential's structure. The search ran in the learned potential PET-MAD, in a supercell of 80 atoms that repeats every 12.6 Å, with the crystal's lattice held. The interstitial is neutral, since the crystal is a metal. As the potential relaxes it, without DFT, the interstitial can rest in several forms. Form A is at (0.20, 0.75, 0.43), with 4 Au at 2.72 to 2.76 Å, 1 Ge at 2.87 Å and 2 Sr at 2.96 to 3.29 Å. Form B, which is as low, is a pair of Au atoms 2.69 Å apart that share one Au2 site. Form C, which is 0.74 eV higher, is at (0.00, 0.00, 0.00), with 4 Au at 2.67 to 2.82 Å, 2 Ge at 2.73 Å and 2 Sr at 2.80 Å. In r²SCAN, with the potential's correction for the cell's size, form B is the lowest, and form A is 0.02 eV higher and form C is 0.89 eV higher. Energies are counted from the interstitial's lowest form, and the potential's values, with the same correction for the cell's size, are in brackets. Those values, all of the potential's other figures below and the lengths of the hops come from structures that the potential relaxed and DFT didn't. The interstitial's hop calculated in r²SCAN is one from form B to form C, in which 2 atoms move together, by 3.61 and 1.24 Å, with its saddle at 0.90 eV (0.88). DFT's steps broke off before they had settled the saddle at 0.90 eV, so that energy is only the last step's, and is no result. The potential's own energies, on structures that it relaxed and DFT didn't, give 0.88 eV. Taken as they stand, DFT's give a path in all three directions at 0.90 eV, which includes −0.06 eV for the cell's size, from structures that the potential relaxed and DFT didn't. That figure comes from a run that broke down, so it is no result. As the potential relaxes it, form A has equivalent places 0.6 Å apart, which the search counts as one. No saddle was sought for the step between them, so if the path needs that step, the barrier may be higher. In the supercell the potential has 0.04 eV for the saddle that limits its own easiest path, and on the same structures, with no atom moved, a second potential, PET-OMat, has 0.05 eV."]}, "run_times": {"this_calculation": ["The learned potential PET-MAD, relaxations and nudged elastic bands for an interstitial's hops, then single points of the smaller cell in PET-OMat (81 atoms, at least 13 paths, minima and saddles relaxed again with 321 atoms): 26 min on 16 vCPUs (AMD EPYC).", "The learned potential PET-MAD, finite-difference Hessian to precondition DFT's steps, 4 runs (81 atoms): 83 s to 1.8 min each on 4 vCPUs (AMD EPYC), summing to 6.4 min.", "r²SCAN single point, 17 runs (81 atoms, 32 k-points): 97 s to 5.1 min each on 16 vCPUs (AMD EPYC), summing to 62 min.", "Together these used 24 vCPU-hours."]}}